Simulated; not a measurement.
{"formula": "PdSeBr2", "space_group": "P-1", "property": "spin–orbit splittings at the band edges", "method": {"name": "r²SCAN with spin–orbit coupling", "program": "dft", "known_error": "In our tests on 11 semiconductors with no atom heavier than tellurium, r²SCAN's split-off energies were typically 5% under the measured ones (in Carrier and Wei, arXiv:cond-mat/0403409), while its gaps are usually too narrow, and its spin splittings have had only one test against measurement (Sakano et al., arXiv:1205.3005)."}, "notes": ["The bands, and so the gap, were made self-consistent with spin–orbit coupling, with no atom moved.", "The crystal has an inversion, which with time reversal keeps every level twofold, so no band's spins are split.", "Coordinates of k are in the reciprocal axes of the conventional cell."], "caution": "The crystal's structure or ground state is in some doubt; see the notes after the results.", "structure": {"cell": {"a": 4.019, "b": 6.687, "c": 8.222, "alpha": 69.68, "beta": 80.46, "gamma": 81.23}, "sites": [["Pd", "2i", 0.2401, 0.2447, -0.002], ["Se", "2i", 0.3447, 0.0034, 0.8313], ["Br", "2i", 0.1385, 0.467, 0.199], ["Br", "2i", 0.3225, 0.7965, 0.4277]], "relaxed_in": "r²SCAN+rVV10", "starting_structure": "a calculated one, made by putting other elements into a structure from the Materials Project or the Crystallography Open Database and relaxing it with the learned potential PET-OMat"}, "values": {"r²SCAN_gap_without_the_coupling_eV": 1.1, "r²SCAN_gap_with_the_coupling_eV": 1.08, "valence_top_at": "near k = (−0.03, 0.06, 0.02)", "conduction_bottom_at": "near k = (−0.46, 0.08, 0.08)", "valence_spin_splitting_meV": 0, "valence_spin_splitting_coefficient_α_eV_Å": 0, "conduction_spin_splitting_meV": 0, "conduction_spin_splitting_coefficient_α_eV_Å": 0}, "ground_state": {"method": "r²SCAN+rVV10", "program": "dft", "energy_above_hull_meV_per_atom": 8, "magnetic_order": "none"}, "notes_on_the_results": {"notes": ["Without the coupling, neither edge is a threefold level that lies clear of the other bands, so no split-off energy is given.", "The remaining notes are on the crystal's structure and ground state.", "In our tests on compounds of Rh, Ir, Pd, Pt or Au with oxygen or a halogen, so narrow a gap in r²SCAN+rVV10 was typically 45 to 65% narrower than HSE06's, which may itself be too wide."]}, "run_times": {"this_property": ["r²SCAN single point (8 atoms, 60 k-points): 7 s on 4 vCPUs (AMD EPYC).", "r²SCAN single point (8 atoms, 200 k-points): 8 s on 16 vCPUs (AMD EPYC).", "r²SCAN single point with band energies (8 atoms, 60 k-points, bands at 179 k-points): 7 s on 16 vCPUs (AMD EPYC).", "r²SCAN single point with band energies, 3 runs (8 atoms, 60 k-points): from 7 s (bands at 44 k-points) to 19 s (bands at 75 k-points) on 4 vCPUs, summing to 33 s.", "r²SCAN+SOC single point with band energies (8 atoms, 60 k-points, with a search for the band edges over many further k-points): 8 s on 16 vCPUs (AMD EPYC).", "Together these used 8.8 vCPU-minutes."]}}